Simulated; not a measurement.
{"formula": "InP4N7", "space_group": "Pmn2_1", "property": "refractive index and optical absorption", "method": {"name": "r²SCAN by independent particles, moved to HSE06's gap, without excitons, local fields, phonons or spin–orbit coupling", "program": "dft", "known_error": "In our tests on 54 crystals with direct gaps over 1.2 eV, it missed the refractive index measured below the gap by 3% on average, while Abbe numbers were about a quarter too high, and absorption near the edge was often only half the measured."}, "notes": ["The onsets share the error of HSE06's gap. In our tests on 150 semiconductors to which it gave 1 to 4 eV, HSE06 missed the measured gap by 0.3 eV on average, and was up to about 1 eV too narrow in ionic ones.", "Coordinates of k are in the reciprocal axes of the conventional cell.", "The remaining notes are on the crystal's structure and ground state.", "The gap in r²SCAN is typically 20 to 30% too narrow, by our tests."], "values": {"refractive_index_at_long_wavelengths": 2.19, "electronic_permittivity": 4.78, "refractive_index_at_589_nm": 2.26, "refractive_index_at_589_nm_by_polarisation": {"along a": 2.3, "along b": 2.24, "along c": 2.24}, "birefringence_at_long_wavelengths": 0.051, "birefringence_at_589_nm": 0.06, "abbe_number": 24, "onset_of_direct_absorption_at_1_per_μm_eV": 3.98, "onset_above_band_gap_eV": 0.21, "onset_of_direct_absorption_at_10_per_μm_eV": 4.2, "direct_absorption_at_589_nm_per_μm": 0, "efficiency_of_an_ideal_solar_cell_0.5_μm_thick_by_direct_absorption_percent": 0.1}, "structure": {"cell": {"a": 12.233, "b": 4.982, "c": 4.672}, "sites": [["In", "2a", 0, 0.1729, 0], ["P", "4b", 0.119, 0.673, 0.4816], ["P", "4b", 0.2477, 0.8212, 0.9547], ["N", "2a", 0, 0.7485, 0.3692], ["N", "4b", 0.1345, 0.7532, 0.8101], ["N", "4b", 0.1511, 0.3699, 0.4084], ["N", "4b", 0.2133, 0.8794, 0.3066]], "relaxed_in": "r²SCAN", "starting_structure": "a calculated one from the Alexandria database"}, "ground_state": {"method": "r²SCAN", "program": "dft", "energy_above_hull_meV_per_atom": 61, "magnetic_order": "none"}, "notes_on_the_results": {"notes": ["Every transition is moved up by 0.54 eV, which makes the least direct gap 3.79 eV, as in HSE06. That is also its band gap, to within 0.02 eV.", "The transition across r²SCAN's least direct gap, at the zone-boundary point k = (0, 0.5, 0), is weak: its Kane energy 2|p|²/m is 0.03 eV, as a mean over polarisations (0.00 along a, 0.00 along b and 0.10 along c). The first transition at that point whose mean Kane energy is 1 eV or more lies 0.23 eV higher.", "The polarisations' onsets lie close together: their spread, from where one reaches 1 per μm to where all do, is 0.06 eV.", "Up to 11 eV, the mean ε₂, smoothed, has a peak of 5.9 at 8.0 eV."]}, "run_times": {"this_property": ["HSE06 single point with band energies (24 atoms, 18 k-points, bands at 10 k-points): 32 s on 16 vCPUs (AMD EPYC).", "r²SCAN single point with independent-particle optics, 2 runs (24 atoms, 60 k-points): 32 s (1 k-point for the optics, 36 empty bands) and 9.2 min (65 empty bands) on 4 vCPUs (AMD EPYC).", "Together these used 48 vCPU-minutes."]}}